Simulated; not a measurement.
{"formula": "BaAgScSe3", "space_group": "Pnma", "property": "refractive index and optical absorption", "method": {"name": "r²SCAN+rVV10 by independent particles, moved to HSE06's gap, without excitons, local fields, phonons or spin–orbit coupling", "program": "dft", "known_error": "In our tests on 54 crystals with direct gaps over 1.2 eV, it missed the refractive index measured below the gap by 3% on average, while Abbe numbers were about a quarter too high, and absorption near the edge was often only half the measured."}, "notes": ["The onsets share the error of HSE06's gap. In our tests on 80 compounds of Cu or Ag, HSE06 missed the measured gap by 0.35 eV on average, and was usually too narrow.", "The remaining notes are on the crystal's structure and ground state.", "r²SCAN+rVV10 puts Cu's and Ag's filled d levels too high, so such a compound's gap is typically 0.6 to 1.1 eV too narrow, and can close."], "caution": "Some of these results are doubtful; see the notes after them.", "values": {"refractive_index_at_long_wavelengths": 2.67, "electronic_permittivity": 7.12, "refractive_index_at_589_nm": 2.97, "refractive_index_at_589_nm_by_polarisation": {"along a": 2.88, "along b": 2.95, "along c": 3.07}, "birefringence_at_long_wavelengths": 0.087, "birefringence_at_589_nm": 0.187, "abbe_number": null, "onset_of_direct_absorption_at_1_per_μm_eV": 1.85, "onset_above_band_gap_eV": 0.28, "onset_of_direct_absorption_at_10_per_μm_eV": 2.87, "direct_absorption_at_589_nm_per_μm": 1.0, "efficiency_of_an_ideal_solar_cell_0.5_μm_thick_by_direct_absorption_percent": 18.0}, "structure": {"cell": {"a": 14.058, "b": 4.133, "c": 10.495}, "sites": [["Ag", "4c", 0.0066, 0.25, 0.0916], ["Ba", "4c", 0.2677, 0.25, 0.548], ["Sc", "4c", 0.4834, 0.25, 0.8357], ["Se", "4c", 0.1096, 0.25, 0.862], ["Se", "4c", 0.1399, 0.25, 0.2662], ["Se", "4c", 0.4075, 0.25, 0.0696]], "relaxed_in": "r²SCAN+rVV10", "starting_structure": "a calculated one from the Open Quantum Materials Database"}, "ground_state": {"method": "r²SCAN+rVV10", "program": "dft", "energy_above_hull_meV_per_atom": 0, "magnetic_order": "none"}, "notes_on_the_results": {"notes": ["Every transition is moved up by 0.52 eV, which makes the least direct gap 1.57 eV, as in HSE06. That is also its band gap.", "The transition across r²SCAN+rVV10's least direct gap, at Γ, is forbidden or nearly so: its Kane energy 2|p|²/m is under 0.01 eV. The first transition at that point whose mean Kane energy is 1 eV or more lies 1.37 eV higher.", "Some polarisation reaches 1 per μm at 1.79 eV, and at 2.36 eV all of them do, a spread of 0.57 eV. By axis, it is first reached at 2.36 eV along a, 1.79 eV along b and 2.18 eV along c.", "Up to 9 eV, the mean ε₂, smoothed by 0.1 eV, has peaks of 8.9 at 3.6 eV and 8.5 at 5.1 eV.", "Light of 589 nm lies above the direct gap, so the index there is the real part of a complex one, which we haven't tested and which can change fast with the wavelength. The mean index rises by 0.2697 from 656 to 486 nm, for an Abbe number of 7.3, which doesn't count, since the crystal absorbs at or near those wavelengths.", "Sunlight (AM1.5G) offers 26.5 mA/cm² above the band gap of 1.57 eV, of which a film 500 nm thick on a mirror, with no reflection at its front, absorbs 15.5. With only the radiative loss of a perfect absorber with that gap, a film's efficiency would be 18.0%."]}, "run_times": {"this_property": ["HSE06 single point with band energies (24 atoms, 24 k-points, bands at 2 k-points): 36 s on 32 vCPUs (AMD EPYC).", "r²SCAN+rVV10 single point with independent-particle optics (24 atoms, 36 k-points, 18-point k-mesh for the optics, 327 bands, k·p interpolation between the k-points): 3.2 min on 4 vCPUs (AMD EPYC).", "r²SCAN+rVV10 single point with independent-particle optics (24 atoms, 36 k-points, 1 k-point for the optics, 76 empty bands): 30 s on 16 vCPUs (AMD EPYC).", "Together these used 40 vCPU-minutes."]}}